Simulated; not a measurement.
{"film": "amorphous In–Ga oxide (In:Ga = 1:1)", "defect": "an oxygen vacancy", "method": "Plane-wave PAW DFT in VASP 6.6.1, with the potentials In_d, Ga_d_GW, Zn, O and H, at 450 eV, in a periodic amorphous cell of about 72 metal atoms, made self-consistent at the one k-point (¼, ¼, ¼). Each run begins with a rough one in PBEsol, which in a charged cell gives a BRMIX warning, as it starts from neutral atoms. Every run is a single point at a structure that r²SCAN relaxed in our DFT code, in a cell that a learned potential had quenched. A defect's structure is a minimum from a search about one site. It needn't be the lowest there, nor its charge the stable one. The cell has one defect for about 100 O, and a uniform background cancels any charge. Its O are matched to the perfect film's by the least movement, which also names any vacant site, and a distance from the defect is from the nearest of that site and its H. The O K edge is the absorption of X-rays by one O's 1s electron, in the dipole approximation, as the mean of three polarisations. The cell is made self-consistent, without spin, with a whole 1s electron or half of one taken from that O and from the cell, in the meta-GGA r²SCAN or LAK. With that density held, the empty levels are found at four special k-points. A line's energy is its level, plus the cost in total energy of the whole hole in the same functional, plus one constant for each method, which puts crystalline ZnO's highest peak at 537.6 eV, the median of seven published spectra, which span 1.1 eV. Lines are Gaussians, 1 eV wide at half height, and there are no vibrations or excitations of a second electron. Everything is for 528 to 548 eV. The edge is where the cross-section first reaches 0.25 Mb, the mean energy is weighted by it, and a peak is a maximum that stands out by 3% of the highest. An initial-state shift is the depth of r²SCAN's 1s level with no hole, less the mean in the perfect cell. For that, the levels of the half of the atoms that lie furthest from the defect are aligned with the perfect cell's. The O is the hydroxyl's, or at a vacancy the one within 4 Å whose level the vacancy changes most, up or down. It's compared with the O at the same site of the perfect film. A film's spectrum would be the mean over all its O. The initial-state shifts aren't corrected for the charged defect's periodic images or background. In, Ga and Zn count as bonded to O within 2.65, 2.35 and 2.5 Å, and to H within 2.45, 2.2 and 2.25, and H to O within 1.3.", "film's_making": "The film is modelled by 8 cubic, periodic and stoichiometric cells of 180 atoms, with no surface and no hydrogen of their own. A learned potential cooled each from a melt, at 10 K/ps from 1,900 to 700 K, at no pressure. r²SCAN relaxed the cells to zero pressure, though a cube keeps a shear stress of about 1 GPa, and aged them: it put a vacancy (neutral, and +2) or a proton at each O, or a hydride beside each metal atom, relaxed, undid that and relaxed again, and kept any form that was over 0.04 eV lower with no O–O or metal–metal bond. A wider search can still find lower ones. A sputtered or ALD film isn't made so, and its structure may differ.", "known_errors": "At three sites in r²SCAN with a whole hole, a 3×3×3 mesh in place of the four k-points changed the cross-section by 1% on average, and moved the edge and peaks by at most 0.1 eV, though a faint peak can come or go. No larger cell was tried, and no second code has repeated a spectrum.", "lab_check": "Six measured peaks of crystalline β-Ga₂O₃, In₂O₃ and Mg(OH)₂ were compared with our nearest ones. On the scale that we had fixed beforehand, from the highest peaks of ZnO and MgO, r²SCAN's with a whole hole were 1.0 eV off on average, or 30% of the peaks' spacing, which misses our bar of 15%. That matched different peaks of MgO, so after seeing the spectra we set the scale here on ZnO alone. On it the miss is 0.5 eV (15%) with a whole hole in either functional, which is no fresh test. Half a hole does as well on the oxides, but gives no separate first peak in the hydroxide. The heights weren't checked, and we found no measured spectrum of a film like these or of a defect.", "series": "O K edges: oxygen vacancies in amorphous In–Ga oxide (In:Ga = 1:1)", "cell": {"name": "cell 4, site 91", "atoms_with_no_defect": "In36 Ga36 O108", "side_Å": 13.31, "film's_density_g/cm³": 6.02}, "charge": "+2", "metals_about_the_vacant_site_in_the_perfect_film": "In2Ga", "atoms_within_4_Å_of_the_defect_or_described_below,_by_their_numbers_in_this_cell,_xyz_in_Å": "the vacant site: 0.00 0.00 0.00; O 128: -1.82 -1.25 -0.96; Ga 60: 1.58 -1.62 -1.09; In 17: -1.23 -1.99 0.94; O 157: 0.94 -2.35 0.45; O 164: 0.72 -0.70 -2.41; In 12: -0.66 2.46 -0.70; Ga 52: -1.09 -0.44 -2.44; O 122: 2.21 -0.23 1.75; O 153: -0.54 -1.18 2.71; O 110: 2.94 -0.31 -0.87; O 169: -1.25 1.46 -2.47; O 118: -2.82 1.36 -0.17; O 88: 1.35 2.50 -1.50; O 135: -0.27 3.02 1.24; In 4: 0.91 0.34 3.29; Ga 38: 2.32 -2.05 1.71; Ga 58: 3.42 0.70 0.75; In 26: 2.30 1.05 -2.72; O 165: -3.16 -1.23 1.63; In 21: -3.81 -0.61 -0.36", "O": "atom 157", "is": "the most changed O within 4 Å", "neighbours_(and_how_many_O_each_metal_has)": "Ga at 1.82 Å (4 O), Ga at 1.90 Å (4 O), In at 2.25 Å (5 O), In at 2.56 Å (7 O)", "from_the_defect_Å": 2.57, "in_the_perfect_film": "Ga at 1.86 Å (5 O), Ga at 1.86 Å (4 O), In at 2.26 Å (6 O), In at 2.53 Å (7 O)", "moved_from_there_Å": 0.15, "initial-state_shift_in_r²SCAN_eV": 0.82, "of_which_the_change_from_the_perfect_film_eV": 0.65, "absorption_in_the_perfect_film": {"cross-section_in_Mb_at_every_0.5_eV_from_528_eV": {"r²SCAN, whole hole": "0.00 0.00 0.00 0.00 0.00 0.00 0.01 0.04 0.12 0.25 0.44 0.67 0.94 1.11 0.95 0.89 1.00 0.89 0.79 0.81 0.77 0.72 0.68 0.66 0.65 0.56 0.53 0.57 0.52 0.43 0.37 0.34 0.32 0.30 0.28 0.29 0.31 0.35 0.39 0.38 0.36", "r²SCAN, half a hole": "0.00 0.00 0.00 0.00 0.00 0.01 0.03 0.08 0.15 0.25 0.37 0.52 0.71 0.93 1.03 1.01 0.96 0.93 1.01 1.04 0.99 0.93 0.87 0.87 0.80 0.72 0.77 0.76 0.66 0.55 0.45 0.40 0.37 0.35 0.34 0.36 0.39 0.43 0.43 0.39 0.39", "LAK, whole hole": "0.00 0.00 0.00 0.00 0.00 0.00 0.01 0.04 0.12 0.25 0.43 0.64 0.89 1.05 0.93 0.89 0.98 0.86 0.78 0.79 0.72 0.68 0.64 0.62 0.62 0.55 0.51 0.56 0.52 0.43 0.38 0.33 0.31 0.29 0.28 0.29 0.31 0.34 0.37 0.36 0.34"}, "peaks_in_eV_(and_Mb)": {"r²SCAN, whole hole": "534.5 (1.11), 536.0 (1.00), 541.5 (0.58)", "r²SCAN, half a hole": "535.0 (1.03), 537.3 (1.04), 541.2 (0.79), 546.7 (0.43)", "LAK, whole hole": "534.5 (1.05), 535.9 (0.98), 541.6 (0.56)"}, "edge_eV": {"r²SCAN, whole hole": 532.49, "r²SCAN, half a hole": 532.5, "LAK, whole hole": 532.5}, "mean_energy_eV": {"r²SCAN, whole hole": 538.73, "r²SCAN, half a hole": 539.08, "LAK, whole hole": 538.75}}, "absorption_with_the_defect": {"cross-section_in_Mb_at_every_0.5_eV_from_528_eV": {"r²SCAN, whole hole": "0.00 0.00 0.00 0.00 0.00 0.00 0.00 0.02 0.09 0.29 0.58 0.91 1.11 1.07 0.93 0.82 0.78 0.83 0.88 0.85 0.83 0.80 0.72 0.62 0.54 0.53 0.56 0.56 0.49 0.37 0.29 0.28 0.31 0.35 0.33 0.29 0.28 0.28 0.30 0.33 0.37", "r²SCAN, half a hole": "0.00 0.00 0.00 0.00 0.00 0.00 0.01 0.04 0.13 0.26 0.43 0.68 0.94 1.06 0.98 0.86 0.84 0.97 1.07 1.06 1.05 1.02 0.92 0.79 0.70 0.69 0.76 0.79 0.64 0.47 0.39 0.38 0.40 0.40 0.37 0.34 0.32 0.32 0.36 0.38 0.40", "LAK, whole hole": "0.00 0.00 0.00 0.00 0.00 0.00 0.01 0.04 0.12 0.32 0.60 0.89 1.05 1.00 0.88 0.80 0.78 0.81 0.84 0.81 0.78 0.75 0.69 0.59 0.52 0.51 0.54 0.53 0.47 0.37 0.30 0.29 0.32 0.34 0.32 0.28 0.27 0.27 0.29 0.33 0.36"}, "peaks_in_eV_(and_Mb)": {"r²SCAN, whole hole": "534.1 (1.13), 537.0 (0.88), 541.2 (0.57), 544.6 (0.35)", "r²SCAN, half a hole": "534.5 (1.06), 537.1 (1.07), 541.3 (0.79), 544.2 (0.41)", "LAK, whole hole": "534.1 (1.06), 536.9 (0.84), 541.2 (0.55), 544.5 (0.34)"}, "edge_eV": {"r²SCAN, whole hole": 532.43, "r²SCAN, half a hole": 532.46, "LAK, whole hole": 532.36}, "mean_energy_eV": {"r²SCAN, whole hole": 538.51, "r²SCAN, half a hole": 538.9, "LAK, whole hole": 538.5}}, "change_from_the_perfect_film_eV": {"edge": {"r²SCAN, whole hole": -0.06, "r²SCAN, half a hole": -0.04, "LAK, whole hole": -0.14}, "mean energy": {"r²SCAN, whole hole": -0.22, "r²SCAN, half a hole": -0.18, "LAK, whole hole": -0.25}}, "run_times": ["r²SCAN ground state, with core levels and field gradients, in VASP, 2 runs (179 to 180 atoms): 653 to 800 s each on 16 vCPUs (AMD EPYC).", "r²SCAN single point with a core hole, and its absorption at that density, in VASP, 2 runs (179 to 180 atoms): 1,827 to 3,058 s each on 16 vCPUs (AMD EPYC, Intel Xeon).", "r²SCAN single point with half a core hole, and its absorption at that density, in VASP, 2 runs (179 to 180 atoms): 2,267 to 3,083 s each on 16 vCPUs (AMD EPYC).", "LAK single point with a core hole, and its absorption at that density, in VASP, 2 runs (179 to 180 atoms): 1,796 s each on 16 vCPUs (AMD EPYC).", "LAK ground state, with core levels and field gradients, in VASP, 2 runs (179 to 180 atoms): 837 to 839 s each on 16 vCPUs (Intel Xeon)."]}